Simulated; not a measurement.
{"series": "Core levels after a step on α-cristobalite SiO₂(101) with 4.9 single silanols per nm²: a precursor of V binds at O–H and loses Cl as HCl", "what_changes": "the rest of the precursor", "about": "These values are gathered from the members' own records, and the series may have further members that aren't given here. A pair of members is compared in the methods that have both. The methods disagree on it if two put it in opposite orders, each by more than any stated margin, and it's otherwise too close to tell if one is within that margin. Signs are counted likewise. A percentage is null where the mean size is within the margin. Agreement between methods doesn't show that they're right.", "quantities": [{"quantity": "V 2p3/2 binding energy from the clean face's vacuum level, in eV", "methods_and_checks": ["Plane-wave PAW DFT in VASP 6.6.1, as the difference of total energies with and without a core hole, corrected on a surface for the hole's periodic images. Each functional takes the same structure, which r²SCAN+rVV10 in our DFT code relaxed, mostly from a learned potential's proposal. Each element's binding energies are tied to one measured line, so the functionals' agreement on their size shows little, and it's their changes between members that test them. The runs have a frozen core, and on our test molecules r²SCAN's 2p shifts of Al, Si, P and S were on average 6 to 7% larger than all-electron PySCF's, by up to 0.6 eV, and some metals' were off by as large a share or more. A small shift whose initial- and final-state parts nearly cancel can be off by a larger one. A member with unlike atoms of an element gives the sort that its note names. Unless the quantity names an element, that atom can be of another element from one member to the next, as the one that binds comes first. Outside metals each face has its own zero, its vacuum level, so a change of binding energy between faces includes that of their potentials, and spectra wouldn't show it as it stands. Members can differ in their site and coverage, and their own records have the known errors."], "members": [{"member": "VCl₄", "note": "2p3/2 of V in Cl3V, bonded to 3 Cl, and to 2 O of the surface; its own record has a doubt; its sort is unchecked against measurements. Its energy was slow to settle, probably as electrons drifted into a level that the hole pulls down, so every functional's value may include some or all of that transfer. Its values, but for PBEsol's, are from a second start, which stops sooner, with less transfer of electrons, and where a transfer is real the first may be the better.", "HSE06": 522.55, "PBEsol": 522.09}, {"member": "VOCl₃", "note": "2p3/2 of V in Cl2OV, bonded to O and 2 Cl, and to O of the surface; its own record has a doubt; its sort is unchecked against measurements. Its energy was slow to settle, probably as electrons drifted into a level that the hole pulls down, so every functional's value may include some or all of that transfer. Its values, but for PBEsol's, are from a second start, which stops sooner, with less transfer of electrons, and where a transfer is real the first may be the better.", "HSE06": 523.93, "PBEsol": 523.2}]}, {"quantity": "Cl 2p3/2 binding energy from the clean face's vacuum level, in eV", "methods_and_checks": ["Plane-wave PAW DFT in VASP 6.6.1, as the difference of total energies with and without a core hole, corrected on a surface for the hole's periodic images. Each functional takes the same structure, which r²SCAN+rVV10 in our DFT code relaxed, mostly from a learned potential's proposal. Each element's binding energies are tied to one measured line, so the functionals' agreement on their size shows little, and it's their changes between members that test them. The runs have a frozen core, and on our test molecules r²SCAN's 2p shifts of Al, Si, P and S were on average 6 to 7% larger than all-electron PySCF's, by up to 0.6 eV, and some metals' were off by as large a share or more. A small shift whose initial- and final-state parts nearly cancel can be off by a larger one. A member with unlike atoms of an element gives the sort that its note names. Unless the quantity names an element, that atom can be of another element from one member to the next, as the one that binds comes first. Outside metals each face has its own zero, its vacuum level, so a change of binding energy between faces includes that of their potentials, and spectra wouldn't show it as it stands. Members can differ in their site and coverage, and their own records have the known errors."], "members": [{"member": "VCl₄", "note": "2p3/2 of Cl in Cl3V, bonded to V; the mean of 1 at 204.17 and 2 at 204.60 in r²SCAN; its sort is unchecked against measurements", "r²SCAN": 204.46, "HSE06": 204.52, "PBEsol": 204.47}, {"member": "VOCl₃", "note": "2p3/2 of Cl in Cl2OV, bonded to V; its sort is unchecked against measurements", "r²SCAN": 205.55, "HSE06": 205.63, "PBEsol": 205.52}], "agreement": {"margin": 0.1, "all methods": {"on_each_member's_sign": {"agree": 2, "disagree": 0}, "on_each_pair's_order": {"agree": 1, "disagree": 0}}, "HSE06 against r²SCAN": {"on_each_member's_sign": {"agree": 2, "disagree": 0}, "on_each_pair's_order": {"agree": 1, "disagree": 0}, "mean_difference": 0.07, "mean_absolute_difference_as_percent_of_the_mean_size": 0.0, "mean_absolute_difference_in_changes_between_members_as_percent_of_their_mean_size": 1.8}, "PBEsol against r²SCAN": {"on_each_member's_sign": {"agree": 2, "disagree": 0}, "on_each_pair's_order": {"agree": 1, "disagree": 0}, "mean_difference": -0.01, "mean_absolute_difference_as_percent_of_the_mean_size": 0.0, "mean_absolute_difference_in_changes_between_members_as_percent_of_their_mean_size": 3.7}}}, {"quantity": "shift from the substrate's own line, of a surface atom that the species has changed, in eV", "methods_and_checks": ["Plane-wave PAW DFT in VASP 6.6.1, as the difference of total energies with and without a core hole, corrected on a surface for the hole's periodic images. Each functional takes the same structure, which r²SCAN+rVV10 in our DFT code relaxed, mostly from a learned potential's proposal. Each element's binding energies are tied to one measured line, so the functionals' agreement on their size shows little, and it's their changes between members that test them. The runs have a frozen core, and on our test molecules r²SCAN's 2p shifts of Al, Si, P and S were on average 6 to 7% larger than all-electron PySCF's, by up to 0.6 eV, and some metals' were off by as large a share or more. A small shift whose initial- and final-state parts nearly cancel can be off by a larger one. A member with unlike atoms of an element gives the sort that its note names. Unless the quantity names an element, that atom can be of another element from one member to the next, as the one that binds comes first. Outside metals each face has its own zero, its vacuum level, so a change of binding energy between faces includes that of their potentials, and spectra wouldn't show it as it stands. Members can differ in their site and coverage, and their own records have the known errors."], "members": [{"member": "VCl₄", "note": "1s of surface O bonded to Si, and to V of the species; its sort is unchecked against measurements", "r²SCAN": -0.43, "HSE06": -0.4, "PBEsol": -0.39}, {"member": "VOCl₃", "note": "1s of surface O bonded to Si, and to V of the species; its sort is unchecked against measurements", "r²SCAN": -0.04, "HSE06": -0.01, "PBEsol": 0.01}], "agreement": {"margin": 0.1, "all methods": {"on_each_member's_sign": {"agree": 1, "disagree": 0, "too_close_to_tell": 1}, "on_each_pair's_order": {"agree": 1, "disagree": 0}}, "HSE06 against r²SCAN": {"on_each_member's_sign": {"agree": 1, "disagree": 0, "too_close_to_tell": 1}, "on_each_pair's_order": {"agree": 1, "disagree": 0}, "mean_difference": 0.03, "mean_absolute_difference_as_percent_of_the_mean_size": 12.8, "mean_absolute_difference_in_changes_between_members_as_percent_of_their_mean_size": 0.0}, "PBEsol against r²SCAN": {"on_each_member's_sign": {"agree": 1, "disagree": 0, "too_close_to_tell": 1}, "on_each_pair's_order": {"agree": 1, "disagree": 0}, "mean_difference": 0.045, "mean_absolute_difference_as_percent_of_the_mean_size": 19.1, "mean_absolute_difference_in_changes_between_members_as_percent_of_their_mean_size": 2.6}}}]}